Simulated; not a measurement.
{"formula": "CsSmCdTe3", "space_group": "Cmcm", "property": "large polarons", "method": {"name": "r²SCAN+rVV10, by Fröhlich's model and Feynman's solution of it, from the band masses, the Born charges and the vibrations at Γ, with the response to a field in r²SCAN", "program": "our DFT code", "known_error": "In our tests on six simple semiconductors and halides, the electrons' coupling lay within 20% of the value that follows from measurements in five (listed by Devreese, arXiv:cond-mat/0004497) and was half of it in CuCl (whose measured phonon we took from memory), and holes, edges of d or f bands and compounds of Pb, Bi or Po weren't tested; none of those tests used our PAW files with 4f in the core."}, "notes": ["Spin–orbit coupling is left out. Where an edge is made of the levels of Te, other than s levels, it can change that carrier's mass severalfold, and the other values change with the mass.", "With 4f held in the core, the band edges are those of the other electrons, and the real crystal may have a 4f level between them.", "Masses are in electron masses, at the polar phonons' energy from each band edge, and α is the Fröhlich coupling. The model leaves out short-range forces, which can trap a carrier whatever its α.", "Here k is in the reciprocal vectors of the cell that is given.", "The remaining notes are on the crystal's structure and ground state.", "Sm is calculated as trivalent, with its 4f electrons held in the core, so their moment and levels are left out. Its PAW file is pslibrary's, regenerated with an added f projector that was set by agreement with VASP.", "Sm's empty 4f level may really lie below the conduction band, and narrow the gap.", "The gap in r²SCAN+rVV10 is typically 20 to 30% too narrow, by our tests.", "With spin–orbit coupling a gap in r²SCAN+rVV10 is usually too narrow, so it needn't be nearer the real one than the gap without.", "The ground state's values with spin–orbit coupling are our DFT code's without it, plus the changes that VASP finds in r²SCAN, since our DFT code can't add it with our PAW files that hold 4f electrons in the core."], "caution": "The crystal's structure or ground state is in some doubt; see the notes after the results.", "structure": {"cell": {"a": 4.546, "b": 16.725, "c": 11.901}, "sites": [["Cs", "4c", 0, 0.2521, 0.25], ["Sm", "4a", 0, 0, 0], ["Cd", "4c", 0, 0.5403, 0.25], ["Te", "4c", 0, 0.9352, 0.25], ["Te", "8f", 0, 0.3734, 0.5489]], "relaxed_in": "r²SCAN+rVV10", "starting_structure": "a measured one from the Crystallography Open Database"}, "values": {"electron_frohlich_coupling": 1.81, "electron_polaron_binding_meV": 30, "electron_polaron_mass_m_e": 0.8, "hole_frohlich_coupling": 1.68, "hole_polaron_binding_meV": 28, "hole_polaron_mass_m_e": 0.63, "mean_longitudinal_polar_phonon_meV": 16}, "ground_state": {"method": "r²SCAN+rVV10", "program": "our DFT code", "energy_above_hull_meV_per_atom": 0, "magnetic_order_without_4f_moments": "none"}, "notes_on_the_results": {"notes": ["ε∞ is 6.14 and ε₀ is 12.0, and 1/ε∞ − 1/ε₀, as a mean over directions, is 0.0779. The longitudinal polar modes that screen most lie between 9 and 21 meV.", "Electrons, at the zone-boundary point k = (0, 1, 0): the conductivity mass is 0.51, and α uses ⟨√m⟩² = 0.64. Summed over the polar modes, α is 1.81, and with a mean phonon of 16 meV the length √(ħ/2mω) is 19.2 Å. The polaron is bound by 30.1 meV, and its mass is 0.80. With the band's anisotropy, the coupling is taken to add to the polaron's mass as α = 2.28 would in a round band. By direction and band, the masses run from about 0.24 to 1.3 or more, so one mass stands for them only roughly.", "Holes, at Γ: the conductivity mass is 0.40, and α uses ⟨√m⟩² = 0.55. Summed over the polar modes, α is 1.68, and with a mean phonon of 16 meV the length √(ħ/2mω) is 20.7 Å. The polaron is bound by 27.8 meV, and its mass is 0.63. With the band's anisotropy, the coupling is taken to add to the polaron's mass as α = 2.38 would in a round band. By direction and band, the masses run from about 0.16 to 1.5 or more, so one mass stands for them only roughly.", "The remaining notes are on the crystal's structure and ground state.", "The ground state's band edges weren't searched for again with spin–orbit coupling, so its gap with that may be too wide."]}, "run_times": {"this_property": ["Our DFT code, r²SCAN+rVV10 finite-difference Γ-point phonons with their ground state (12 atoms, 48 k-points): 7.1 min on 16 vCPUs (AMD EPYC).", "Our DFT code, r²SCAN DFPT permittivity and Born charges with their ground state (12 atoms, 48 k-points, 256-point k-mesh for the field's response in a reduced basis): 5.4 min on 16 vCPUs (AMD EPYC).", "Our DFT code, r²SCAN+rVV10 single point with band energies, 2 runs (12 atoms, 24 k-points, bands at 56 k-points): 11 to 12 s each on 16 vCPUs (AMD EPYC).", "Together these used 3.4 vCPU-hours."]}}